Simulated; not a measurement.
{"formula": "Y6CO2N3", "space_group": "C2/m", "property": "orbital make-up of the electronic states", "method": {"name": "r²SCAN, with Löwdin's projections of the states", "program": "our DFT code", "known_error": "In our tests on 61 crystals, our DFT code and VASP agreed within 0.05 eV on a centre and 1 point on a share nine times in ten, but another choice of orbitals often changes a share by 10 to 60% of itself, and typically moves a centre by 0.1 eV, or by 0.3 for an early metal's d and 0.7 for a metal's p."}, "notes": ["Our DFT code projects the states on free atoms' orbitals, made orthogonal by Löwdin's method, and our own script averages over energy, so counts and shares are approximate.", "A shell's centre is the mean energy of the middle 80% of its filled states, over all its element's atoms, and its marks are the means around their 10% and 90% points. Its count includes its share of the bonds, so a formally empty shell has one too.", "What a shell has below the lowest energy that is counted, as in the 2s bands of N, O and F, is left out, so its count can be short.", "Energies are from the Fermi level, and states are counted down to −12 eV. A shell may have gaps between its marks, so its centre is a mean and needn't be a level. Weight in a distant band can pull a mark far out, and the centre too.", "Densities of states are of both spins, and are converged to about 5%, except beside narrow peaks and in dips. Those at the Fermi level are averaged over about 0.1 eV, so beside a steep edge they take in its tail.", "The rest of the states lies in shells that aren't named, such as most elements' outer s, or in no orbital, as between the atoms. Most metals' empty p shells aren't projected on, so their neighbours' counts and shares take in part of that weight.", "The d shell of Y is wide enough to take in part of the neighbours' states, so its weight in the filled states and at the Fermi level can be too high."], "values": {"filled_shells": {"Y 4d": {"electrons_per_atom": 1.6, "centre_eV": -3.63, "lower_mark_eV": -6.5, "upper_mark_eV": -1.2}, "C 2p": {"electrons_per_atom": 3.4, "centre_eV": -2.01, "lower_mark_eV": -3.3, "upper_mark_eV": -1.6}, "O 2p": {"electrons_per_atom": 4.9, "centre_eV": -5.68, "lower_mark_eV": -6.1, "upper_mark_eV": -4.5}, "N 2p": {"electrons_per_atom": 4.2, "centre_eV": -3.57, "lower_mark_eV": -4.3, "upper_mark_eV": -2.8}}, "states_at_the_fermi_level_per_eV_per_atom": 0.13, "mean_states_per_eV_per_atom_in_ranges_from_the_fermi_level": {"−1.5 to 0 eV": 0.061, "−0.3 to 0 eV": 0.12, "0 to 0.3 eV": 0.15, "0 to 1.5 eV": 0.22}, "shares_at_the_fermi_level_percent": {"Y 4d": 84, "N 2p": 7, "C 2p": 4, "O 2p": 3, "the rest": 2}, "states_at_the_fermi_level_per_eV_per_atom_of_its_element": {"Y 4d": 0.22, "C 2p": 0.072, "O 2p": 0.025, "N 2p": 0.036}}, "structure": {"cell": {"a": 5.995, "b": 10.382, "c": 6.004, "beta": 109.45}, "sites": [["Y", "4i", 0.2445, 0, 0.746], ["Y", "8j", 0.2497, 0.1645, 0.256], ["C", "2a", 0, 0, 0], ["O", "4g", 0, 0.3338, 0], ["N", "2d", 0, 0.5, 0.5], ["N", "4h", 0, 0.1663, 0.5]], "relaxed_in": "r²SCAN", "starting_structure": "a calculated one from the Alexandria database"}, "ground_state": {"method": "r²SCAN", "program": "our DFT code", "energy_above_hull_meV_per_atom": 0, "magnetic_order": "none"}, "notes_on_the_results": {"notes": ["Within 1.5 eV of the Fermi level the density of states, per eV and atom and averaged over about 0.1 eV, is highest (0.31) at the upper end of that range. Within 1.5 eV of the Fermi level it is lowest (0.003) at −1.20 eV."]}, "run_times": {"this_property": ["Our DFT code, r²SCAN single point with density of states (12 atoms, 7×7×7 k-mesh, 2,028-point k-mesh for the density of states): 33 s on 16 vCPUs (AMD EPYC)."]}}